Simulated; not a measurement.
{"material": "amorphous SiO₂/largely crystalline HfO₂ with an oxide layer of Ce, at 3.6×10¹⁴ cations/cm²", "family": "thinner and thicker dipole layers between amorphous silica and largely crystalline hafnia", "design": {"dopant": "Ce", "codopant": null, "share": 50, "cations": 4}, "added_cations_1e14_per_cm2": {"Ce": 3.63}, "method": "Learned potentials made this structure. NEP89 quenched the two films, and PET-MAD relaxed them, and then, with every mass set to 25 u, melted the middle of the stack at 5000 K, held it at 3200 K for 4.5 ps, cooled it to 1400 K in 9 ps and then to 100 K, and relaxed it. r²SCAN at 500 eV (PAW, Γ point, dipole correction) then relaxed it for up to 12 steps, towards 0.12 eV/Å. Atoms tagged 0 stayed where the potentials put them, and those tagged 2 moved as one body. The undoped stacks' and crystalline oxides' values were calculated beforehand in the DFT code, with the same PAW files. A threshold shift is the vacuum step of a blank, which is the same stack with a layer of HfO₂, less this stack's. The blank's layer has as many cations as this one. What HSE06 adds to the blank is taken from a blank with eight. No cell was tested for whether bonds still join the silica to the hafnia.", "check_against_measurements": "At this dose the method failed its check. With La, Al and Y, mean shifts from the blank were 0.165 V off, where predicting no shift gives 0.166, though the three came out in the measured order. From the stack with no layer, which wasn't the check's zero, they were 0.05 V off. The measured values were interpolated or scaled from other doses, and the other elements and quantities are unchecked at this one. No measured shift was compared for Ce.", "limits": "There is no silicon channel, gate metal or fixed charge, and the layer was put at the interface by hand. The potentials have no explicit long-range electrostatics. PET-MAD's energies favour large dipoles more than r²SCAN's do, so it probably exaggerates differences between layers. The slab's free faces can set its gap. The melt's height is fixed by an assumed volume for each oxide, which the added thickness mostly repeats.", "note": "This is one small glass. Its step scatters from glass to glass by 0.6 to 1.2 V, depending on the layer, so only the mean of many is a prediction. A state's shares are as the DFT code divides it among the atoms, and another division would give other shares.", "zero_of_the_shifts": "The blank only adds HfO₂ to HfO₂, which should shift nothing, yet its vacuum step lies 0.21 ± 0.05 V from that of the stack with no layer, for an unknown cause. So the zero of these shifts is unsure by about that much, and those from the blank were mostly more negative than the measured ones.", "threshold_shift_of_all_cells_V": {"mean": -0.343, "standard_error": 0.061, "cells": 125, "mean_from_the_stack_with_no_layer": -0.133}, "r2SCAN": {"vacuum_step_hafnia_less_silica_eV": -2.442, "slab_gap_eV": 0.97, "highest_filled_state_shares": {"Si": 0.03, "O": 0.95, "Hf": 0.01, "Ce": 0.01}, "lowest_empty_state_shares": {"Si": 0.0, "O": 0.04, "Hf": 0.0, "Ce": 0.95}, "threshold_shift_V": 1.261, "largest_force_left_eV_per_angstrom": 0.081, "dopants": {"Ce": {"effective_coordination_number": 4.29, "oxygen_bond_angstrom": 2.189, "share_of_its_oxygens_on_Si": 0.45, "share_of_its_oxygens_on_Hf": 0.75}}, "Si_O_Si_bridges": 35, "oxygens_on_one_Si": 26, "O_O_bonds": 0}, "structure_from_the_learned_potentials": {"cell_angstrom": [10.5, 10.5, 28.0], "elements": "Si O O O O O O O O O Si Si O Si O O O O O Si O O Si Si Si O O Si O O O O O Si Si Si Si O O O Si O Si O O Si O Si O O O O O O O Si Si O O Si O Si Si O O Si O O O O O Si Hf Hf O Hf Hf O O O Hf O Hf O O O O O O O O O O O Hf Hf O O O O O O O O O O O Hf O O O Hf O Hf Hf O Hf O O Hf O Hf Hf O O Hf O O Hf O O Hf Hf O Hf O O O Hf O Hf O O Hf Ce O O O O Ce O O O Ce O Ce", "tags": "010010000000111110100001100110100011110101010110101010110010011000011110111212122212222222211122112221121221121212111212122211122111212111121221111111111111", "positions_angstrom": [[1.001, 0.464, 6.339], [0.432, 9.034, 10.205], [0.733, 9.462, 5.712], [10.414, 1.648, 5.998], [2.677, 8.064, 10.793], [9.079, 9.995, 8.676], [3.467, 5.588, 7.551], [7.79, 6.24, 5.351], [2.524, 7.428, 5.726], [0.857, 7.606, 7.664], [3.625, 1.691, 6.803], [9.263, 5.832, 5.934], [8.642, 0.821, 12.207], [8.778, 6.52, 13.635], [8.334, 2.105, 16.591], [5.87, 5.443, 12.846], [0.236, 2.545, 14.989], [1.061, 4.887, 7.901], [5.249, 4.34, 10.588], [0.24, 6.236, 8.294], [2.949, 3.075, 7.289], [9.174, 3.035, 8.031], [0.988, 7.881, 6.062], [1.776, 2.988, 15.172], [4.035, 3.322, 10.598], [4.939, 6.402, 5.403], [7.831, 2.153, 5.973], [9.346, 1.842, 11.137], [0.466, 6.439, 9.87], [4.55, 7.909, 7.483], [4.663, 1.906, 10.092], [6.599, 3.22, 8.031], [0.977, 0.293, 7.945], [2.572, 4.368, 8.164], [0.254, 0.048, 17.665], [0.058, 10.32, 9.251], [1.108, 7.665, 10.805], [7.5, 9.45, 10.648], [10.41, 6.859, 5.341], [5.972, 0.735, 12.232], [3.802, 6.824, 6.518], [8.089, 2.29, 10.206], [9.294, 2.764, 6.407], [7.913, 4.793, 9.77], [5.089, 1.95, 6.135], [7.324, 10.337, 12.024], [2.804, 4.027, 9.716], [7.906, 3.385, 9.008], [10.112, 3.093, 11.864], [3.947, 0.714, 8.036], [2.947, 6.933, 17.691], [9.305, 6.053, 7.558], [10.479, 1.09, 10.248], [6.349, 5.993, 7.513], [4.534, 10.499, 14.564], [5.686, 4.483, 14.083], [7.565, 9.588, 9.007], [6.233, 4.165, 5.576], [0.962, 6.772, 12.187], [6.339, 5.727, 5.906], [6.504, 0.295, 8.781], [4.956, 0.536, 9.278], [3.708, 9.183, 11.4], [2.498, 0.951, 5.891], [7.126, 8.416, 7.988], [6.422, 2.822, 6.444], [9.533, 4.225, 5.681], [2.774, 1.715, 15.074], [5.826, 7.089, 9.8], [3.232, 2.957, 11.96], [4.561, 9.712, 10.112], [5.906, 7.376, 8.218], [1.785, 2.882, 18.566], [8.74, 3.057, 18.42], [9.705, 7.772, 14.146], [8.885, 6.95, 22.23], [6.888, 5.476, 16.584], [1.881, 8.204, 20.646], [0.003, 7.683, 17.102], [1.884, 0.23, 20.84], [3.634, 9.617, 21.129], [5.384, 8.205, 20.648], [6.636, 5.73, 10.98], [0.137, 5.8, 22.654], [3.634, 2.994, 22.601], [8.884, 5.478, 20.844], [0.134, 8.24, 22.602], [5.382, 2.954, 20.644], [7.13, 2.992, 22.6], [7.133, 8.243, 22.605], [3.635, 0.554, 22.654], [7.511, 4.564, 18.924], [7.145, 1.803, 18.828], [9.592, 5.086, 13.948], [3.634, 4.365, 21.129], [0.134, 9.615, 21.132], [0.226, 9.654, 19.032], [2.058, 4.251, 14.194], [0.135, 2.992, 22.599], [7.133, 0.553, 22.659], [1.884, 2.955, 20.644], [4.968, 3.078, 13.98], [0.043, 4.077, 18.995], [3.635, 5.803, 22.657], [3.544, 4.034, 18.962], [8.883, 8.205, 20.648], [5.386, 0.229, 20.84], [8.967, 8.273, 15.895], [7.637, 6.724, 14.901], [5.383, 5.479, 20.841], [1.667, 10.03, 17.001], [7.134, 9.615, 21.134], [4.533, 8.917, 16.558], [1.886, 6.95, 22.228], [7.351, 0.35, 17.255], [7.292, 9.245, 13.225], [5.205, 8.323, 18.36], [8.883, 0.228, 20.845], [3.529, 9.236, 19.024], [5.385, 1.7, 22.228], [0.601, 6.725, 19.328], [8.884, 1.701, 22.229], [5.384, 6.95, 22.23], [7.132, 5.804, 22.654], [3.29, 1.585, 18.106], [1.67, 8.201, 18.477], [1.947, 3.669, 16.698], [0.135, 0.553, 22.655], [1.885, 1.702, 22.228], [5.541, 3.86, 17.18], [5.446, 1.006, 17.035], [5.181, 2.48, 18.5], [7.133, 4.366, 21.129], [7.203, 9.409, 15.873], [0.135, 4.366, 21.129], [6.811, 9.51, 18.765], [7.121, 4.118, 14.858], [8.206, 6.482, 12.152], [9.018, 3.501, 15.17], [1.887, 5.48, 20.838], [4.255, 1.393, 13.038], [3.63, 8.244, 22.6], [8.883, 2.954, 20.646], [3.636, 0.264, 16.377], [9.332, 6.41, 18.65], [9.412, 10.168, 16.837], [5.145, 5.587, 15.262], [4.609, 8.391, 12.532], [7.882, 7.17, 17.313], [1.0, 4.631, 12.353], [8.911, 4.613, 16.816], [0.195, 1.615, 18.118], [3.099, 10.498, 12.113], [3.705, 5.239, 16.938], [5.502, 6.421, 17.792], [5.663, 8.564, 14.32]]}, "structure_after_r2SCAN": {"cell_angstrom": [10.5, 10.5, 28.0], "elements": "Si O O O O O O O O O Si Si O Si O O O O O Si O O Si Si Si O O Si O O O O O Si Si Si Si O O O Si O Si O O Si O Si O O O O O O O Si Si O O Si O Si Si O O Si O O O O O Si Hf Hf O Hf Hf O O O Hf O Hf O O O O O O O O O O O Hf Hf O O O O O O O O O O O Hf O O O Hf O Hf Hf O Hf O O Hf O Hf Hf O O Hf O O Hf O O Hf Hf O Hf O O O Hf O Hf O O Hf Ce O O O O Ce O O O Ce O Ce", "tags": "010010000000111110100001100110100011110101010110101010110010011000011110111212122212222222211122112221121221121212111212122211122111212111121221111111111111", "positions_angstrom": [[1.001, 0.464, 6.339], [0.447, 9.033, 10.21], [0.733, 9.462, 5.712], [10.414, 1.648, 5.998], [2.702, 8.016, 10.709], [9.079, 9.995, 8.676], [3.467, 5.588, 7.551], [7.79, 6.24, 5.351], [2.524, 7.428, 5.726], [0.857, 7.606, 7.664], [3.625, 1.691, 6.803], [9.263, 5.832, 5.934], [8.687, 0.811, 12.202], [8.891, 6.497, 13.525], [8.543, 2.067, 16.408], [5.888, 5.483, 12.802], [0.398, 2.543, 14.743], [1.061, 4.887, 7.901], [5.25, 4.307, 10.594], [0.24, 6.236, 8.294], [2.949, 3.075, 7.289], [9.174, 3.035, 8.031], [0.988, 7.881, 6.062], [1.933, 2.942, 15.01], [4.025, 3.304, 10.591], [4.939, 6.402, 5.403], [7.831, 2.153, 5.973], [9.368, 1.84, 11.122], [0.457, 6.433, 9.874], [4.55, 7.909, 7.483], [4.63, 1.852, 10.154], [6.599, 3.22, 8.031], [0.977, 0.293, 7.945], [2.572, 4.368, 8.164], [0.422, -0.064, 17.488], [0.062, 10.314, 9.24], [1.129, 7.656, 10.772], [7.532, 9.426, 10.64], [10.41, 6.859, 5.341], [6.031, 0.7, 12.173], [3.802, 6.824, 6.518], [8.096, 2.298, 10.218], [9.294, 2.764, 6.407], [7.927, 4.802, 9.744], [5.089, 1.95, 6.135], [7.382, 10.315, 12.007], [2.797, 4.032, 9.727], [7.906, 3.385, 9.008], [10.134, 3.094, 11.848], [3.947, 0.714, 8.036], [2.773, 6.851, 17.011], [9.305, 6.053, 7.558], [10.496, 1.088, 10.236], [6.349, 5.993, 7.513], [4.65, 10.395, 14.422], [5.805, 4.437, 13.98], [7.565, 9.588, 9.007], [6.233, 4.165, 5.576], [1.04, 6.738, 12.154], [6.339, 5.727, 5.906], [6.504, 0.295, 8.781], [4.958, 0.521, 9.265], [3.745, 9.117, 11.321], [2.498, 0.951, 5.891], [7.126, 8.416, 7.988], [6.422, 2.822, 6.444], [9.533, 4.225, 5.681], [2.928, 1.661, 14.904], [5.803, 7.09, 9.8], [3.188, 2.948, 11.945], [4.588, 9.665, 10.048], [5.906, 7.376, 8.218], [1.962, 2.744, 18.407], [8.944, 3.013, 18.229], [9.773, 7.784, 14.008], [9.099, 6.849, 22.043], [7.01, 5.368, 16.539], [2.096, 8.103, 20.459], [0.031, 7.633, 16.945], [2.099, 0.128, 20.654], [3.848, 9.515, 20.943], [5.598, 8.103, 20.461], [6.643, 5.726, 10.927], [0.351, 5.699, 22.467], [3.848, 2.892, 22.414], [9.098, 5.376, 20.657], [0.348, 8.139, 22.416], [5.597, 2.853, 20.458], [7.344, 2.891, 22.413], [7.348, 8.142, 22.418], [3.85, 0.452, 22.467], [7.678, 4.509, 18.725], [7.336, 1.773, 18.647], [9.756, 5.092, 13.817], [3.848, 4.264, 20.943], [0.348, 9.514, 20.945], [0.426, 9.511, 18.836], [2.253, 4.271, 14.13], [0.349, 2.891, 22.412], [7.347, 0.452, 22.472], [2.099, 2.854, 20.458], [5.078, 3.043, 13.839], [0.244, 3.976, 18.821], [3.849, 5.701, 22.47], [3.715, 3.94, 18.776], [9.097, 8.103, 20.461], [5.6, 0.128, 20.653], [9.015, 8.223, 15.762], [7.781, 6.645, 14.83], [5.597, 5.378, 20.654], [1.841, 9.944, 16.825], [7.348, 9.514, 20.947], [4.698, 8.822, 16.417], [2.1, 6.848, 22.041], [7.553, 0.33, 17.105], [7.356, 9.215, 13.206], [5.552, 8.272, 18.165], [9.097, 0.127, 20.658], [3.778, 9.013, 18.824], [5.599, 1.599, 22.041], [0.869, 6.606, 19.073], [9.098, 1.6, 22.043], [5.598, 6.849, 22.043], [7.347, 5.702, 22.467], [3.468, 1.462, 17.976], [1.906, 8.11, 18.256], [2.075, 3.538, 16.558], [0.349, 0.452, 22.468], [2.099, 1.601, 22.041], [5.697, 3.761, 17.013], [5.622, 0.918, 16.89], [5.35, 2.396, 18.335], [7.347, 4.265, 20.942], [7.263, 9.323, 15.833], [0.349, 4.265, 20.942], [7.103, 9.5, 18.662], [7.263, 4.062, 14.691], [8.239, 6.457, 12.081], [9.16, 3.472, 14.98], [2.101, 5.379, 20.651], [4.299, 1.331, 12.951], [3.844, 8.142, 22.413], [9.097, 2.853, 20.459], [3.815, 0.163, 16.225], [9.533, 6.39, 18.477], [9.57, 10.109, 16.66], [5.306, 5.516, 15.191], [4.663, 8.306, 12.417], [7.895, 7.117, 17.276], [1.136, 4.59, 12.269], [9.073, 4.572, 16.644], [0.368, 1.494, 17.968], [3.144, 10.426, 12.057], [3.782, 5.158, 16.75], [5.509, 6.338, 17.686], [5.73, 8.405, 14.209]]}, "run_times": ["melt and quench of 2 cells with the learned potential PET-MAD, 64 runs (156 atoms): 2,606 to 5,207 s each on 4 vCPUs (AMD EPYC, Intel Xeon).", "r²SCAN relaxation, 128 runs (156 atoms): 310 to 4,120 s each on 16 vCPUs (AMD EPYC, Intel Xeon).", "HSE06 single point, 4 runs (156 atoms): 414 to 1,351 s each on 16 vCPUs (AMD EPYC)."]}